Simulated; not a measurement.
{"formula": "Ca5V3O12F", "space_group": "P-1", "property": "relaxed structure and formation energy", "method": {"name": "r²SCAN", "program": "dft", "known_error": "On oxides and halides in our tests, it missed measured formation enthalpies by 0.07 eV per atom and volumes by 1% on average. Its competing phases and elements may have used any of our builds. Put on one zero, their energies agreed within 0.13 meV per atom in nine of ten, but about one magnetic run in fifty ended in another state."}, "notes": ["The hull is built from a list of measured and predicted phases of these elements, in the same method. Most of those were relaxed by a learned potential and then loosely by DFT, which in a few left the potential's cell as it was.", "In our tests the cohesive energies of 22 transition metals missed by 0.4 eV per atom on average, and a compound carries its elements' errors in proportion.", "A label such as Ca1 counts that element's sites, in the structure's order.", "The formation energy is relative to fcc Ca, bcc V, O₂ molecules and F₂ molecules.", "Our list of phases has no other structure of this formula, so none was compared.", "In our tests on thirteen oxides of pentavalent V, the gap in r²SCAN was from 13% narrower than the measured one to 30% wider, and more often wider."], "values": {"formation_energy_eV_per_atom": -3.207, "energy_above_hull_meV_per_atom": 0, "cohesive_energy_eV_per_atom": 6.04, "band_gap_eV": 4.29, "gap_is_direct": true, "least_direct_gap_eV": 4.29, "density_g_per_cm3": 3.32, "volume_Å3_per_atom": 13.44, "magnetic_order": "none", "dimensions_of_bonding": 3, "is_polar": false, "nearest_neighbours_Å": {"V–O": 1.69, "Ca–F": 2.32, "Ca–O": 2.32}, "neighbours": {"Ca1": "8 O at 2.34 to 2.73 Å", "Ca2, Ca3 and Ca4": "1 F at 2.32 to 2.33 Å and 6 O at 2.32 to 2.76 Å [distorted CaFO₆ pentagonal bipyramid; more O from 3.07 Å]", "Ca5": "8 O (7 at 2.32 to 2.57 and 1 at 2.92 Å) [1 more O at 3.42 Å]", "V1, V2 and V3": "4 O at 1.69 to 1.73 Å [VO₄ tetrahedron, angles 104 to 115°]", "O1, O2, O4, O5, O7, O8 and O12": "1 V at 1.69 to 1.73 Å and 3 Ca at 2.34 to 2.72 Å", "O3 and O10": "1 V at 1.69 Å and 2 Ca at 2.32 to 2.41 Å", "O6, O9 and O11": "1 V at 1.70 to 1.72 Å and 3 Ca (2 at 2.32 to 2.40 and 1 at 2.73 to 2.92 Å)", "F": "3 Ca (2 at 2.32 and 1 at 2.33 Å)"}, "shortest_distances_of_other_pairs_Å": {"Ca–V": 3.12, "Ca–Ca": 3.48, "V–V": 3.93}, "lowest_mixture_of_other_formulas": [{"formula": "Ca10V6O25", "space_group": "P-6", "share_of_atoms": 0.732, "formation_energy_eV_per_atom": -3.093, "structure_is_from": "the Materials Project"}, {"formula": "Ca2V2O7", "space_group": "P-1", "share_of_atoms": 0.196, "formation_energy_eV_per_atom": -3.016, "structure_is_from": "the Materials Project"}, {"formula": "CaF2", "space_group": "Fm-3m", "share_of_atoms": 0.071, "formation_energy_eV_per_atom": -4.245, "structure_is_from": "the Materials Project"}], "energy_above_that_mixture_meV_per_atom": -46}, "measured": ["Measured at an unlisted temperature: a = 7.017 Å, b = 9.676 Å, c = 9.693 Å, α = 119.90°, β = 90.64° and γ = 90.19° (Baikie et al., Acta Crystallographica B, 2007; COD 2102794). The relaxed volume is 1.1% smaller. In the measured cell, the relaxed fractional coordinates put every atom within 0.14 Å of its measured place.", "Measured: volume 13.58 Å³/atom (diffraction)."], "structure": {"cell": {"a": 6.992, "b": 9.619, "c": 9.676, "alpha": 119.82, "beta": 91.01, "gamma": 90.43}, "sites": [["Ca", "2i", 0.0029, 0.1609, 0.3061], ["Ca", "2i", 0.2393, 0.7348, 0.0028], ["Ca", "2i", 0.2502, 0.2591, 0.7564], ["Ca", "2i", 0.2613, 0.4971, 0.2436], ["Ca", "2i", 0.4981, 0.1613, 0.3474], ["V", "2i", 0.2386, 0.524, 0.6322], ["V", "2i", 0.2417, 0.8692, 0.3961], ["V", "2i", 0.2705, 0.1018, 0.9727], ["O", "2i", 0.0413, 0.6038, 0.7451], ["O", "2i", 0.0631, 0.1502, 0.9153], ["O", "2i", 0.0732, 0.7233, 0.2985], ["O", "2i", 0.2131, 0.9703, 0.5997], ["O", "2i", 0.2219, 0.3216, 0.5118], ["O", "2i", 0.2453, 0.9879, 0.3118], ["O", "2i", 0.2792, 0.1924, 0.176], ["O", "2i", 0.2749, 0.8955, 0.8746], ["O", "2i", 0.2748, 0.6247, 0.529], ["O", "2i", 0.4157, 0.5618, 0.7686], ["O", "2i", 0.4474, 0.1696, 0.9018], ["O", "2i", 0.452, 0.7714, 0.3664], ["F", "2i", 0.2462, 0.4919, 1.0016]], "relaxed_in": "r²SCAN", "before_relaxation": {"source": "a measured one from the Crystallography Open Database", "space_group": "P-1", "cell": {"a": 7.017, "b": 9.676, "c": 9.693, "alpha": 119.9, "beta": 90.64, "gamma": 90.19}, "sites": [["Ca", "2i", 0, 0.161, 0.315], ["Ca", "2i", 0.244, 0.738, 0.007], ["Ca", "2i", 0.25, 0.256, 0.76], ["Ca", "2i", 0.261, 0.499, 0.244], ["Ca", "2i", 0.497, 0.164, 0.341], ["V", "2i", 0.24, 0.53, 0.632], ["V", "2i", 0.248, 0.867, 0.393], ["V", "2i", 0.257, 0.104, 0.977], ["O", "2i", 0.049, 0.599, 0.746], ["O", "2i", 0.064, 0.158, 0.914], ["O", "2i", 0.071, 0.735, 0.309], ["O", "2i", 0.224, 0.973, 0.602], ["O", "2i", 0.23, 0.324, 0.513], ["O", "2i", 0.249, 0.99, 0.317], ["O", "2i", 0.267, 0.19, 0.176], ["O", "2i", 0.27, 0.896, 0.87], ["O", "2i", 0.271, 0.63, 0.534], ["O", "2i", 0.425, 0.569, 0.761], ["O", "2i", 0.445, 0.162, 0.904], ["O", "2i", 0.45, 0.766, 0.363], ["F", "2i", 0.252, 0.494, 0.999]]}}, "notes_on_the_results": {"notes": ["DFT reaches this structure both by itself and after a learned potential has taken the relaxation's first steps. No distortion of lower symmetry was looked for, except any that an order of spins or orbitals brings, so the crystal may be unstable against one.", "Through their 8 O, Ca1 and Ca5 each share faces with 2 Ca, edges with 4 Ca and 2 V, and corners with 2 Ca and 4 V. Through their 6 O and 1 F, Ca2 and Ca3 each share edges with 3 Ca and 1 V, and corners with 7 Ca and 4 V. Through its 6 O and 1 F, Ca4 shares edges with 2 Ca and 1 V, and corners with 8 Ca and 4 V. Through their 4 O, V1 and V2 each share edges with 2 Ca, and corners with 7 Ca. Through its 4 O, V3 shares edges with 3 Ca, and corners with 6 Ca.", "The relaxed crystal is itself among the listed phases, one from the Materials Project, and the Materials Project or the COD lists a sample in its space group.", "No moments survive from a start with parallel spins.", "The band gap is direct, at the zone-boundary point k = (0.5, −0.5, 0). The conduction bands are as low at a point near k = (0.44, 0, 0.33), to within 0.01 eV. Here k is in the reciprocal axes of the conventional cell."]}, "run_times": {"relaxation_and_ground_state": ["The learned potential PET-OMat, first guess at the structure, which DFT may not use (42 atoms): 12 s on 4 vCPUs (Intel Xeon).", "r²SCAN single point, 3 runs (42 atoms): from 19 s (24 k-points, spin-polarised) to 34 s (80 k-points) on 16 vCPUs (AMD EPYC), summing to 79 s.", "r²SCAN relaxation, 2 runs (42 atoms): 14 s (12 k-points, 5 steps) and 40 s (24 k-points, 10 steps) on 16 vCPUs (AMD EPYC).", "r²SCAN single point with band energies, 2 runs (42 atoms, 24 k-points): 23 s (bands at 38 k-points) and 50 s (bands at 107 k-points) on 16 vCPUs (AMD EPYC).", "Together these used 56 vCPU-minutes."]}}